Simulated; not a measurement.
{"title": "Dissociative adsorption, on bare Ru(0001): AlHMe₂ monomer dissociates at its bond to H", "sort": "dissociative adsorption", "process": "Steps of this sort occur in chemical vapour and atomic layer deposition. These molecules and this surface are one of many combinations that were calculated for comparison, and need not be a working process.", "equation": "AlHMe₂ → AlMe₂* + H*", "notation": "A star marks what is bound to the surface. Me is methyl. AlHMe₂ arrives as a monomer. Such compounds can form dimers or chains, and the energies leave out what it takes to part those.", "surface": "bare Ru(0001)", "molecules": ["AlHMe₂, hydridodimethylaluminium (DMAH)"], "series": [{"series": "on several surfaces: AlHMe₂ monomer dissociates at its bond to H", "what_changes": "the surface", "here": "bare Ru(0001)"}], "method": {"slab": "The slab was cut from the bulk crystal, with 4 atomic layers. The lowest 2 are held at the bulk's places. The cell has r²SCAN+rVV10's own lattice constants. For this record DFT relaxed all but the 32 held atoms of the slab's 64 (Ru₆₄), in a periodic cell of 10.79 by 10.79 Å at 120° (1.01 nm²) that is 25 Å high.", "dft": "Plane-wave PAW DFT in our DFT code, with a cutoff of 510 eV (around which the plane waves fade out), a 3×3 mesh of k-points shifted from Γ by 0.5 and 0.5 of a step, Gaussian smearing of 0.2 eV and a dipole correction. Each gas is one molecule in a box, at the same cutoff. Structures were converged on r²SCAN+rVV10's own forces, to 0.03 eV/Å unless a doubt says otherwise, by our optimiser, in which a learned potential only chooses the next point. Each energy is then a single point with a search for lower electronic states, magnetic ones included. The values in rev-vdW-DF2 and RPBE are such single points on r²SCAN+rVV10's structures, and not those methods' own minima or saddles. RPBE has no dispersion term, so can put a state that dispersion binds, as it does a large adsorbed molecule, far too high.", "search": "Paths were searched with the potential PET-MAD (PET-MAD-S 1.6, learned from r²SCAN without spin), with D3(BJ) added. From 3 choices of reacting atoms it relaxed 336 poses with the bonds half made, tried to climb from 48 of them to saddles, and drove the bonds from 30 other starts, and found 31 paths, repeats included. The choices were of these sorts: over one Ru atom; with the molecule's Al brought to a Ru atom bonded to nine Ru, and its H to a Ru atom bonded to nine Ru. A second learned potential made 128 further searches for saddles and relaxed 200 poses of the adsorbed gas. 8 of the lowest paths were then tried in DFT. A path, or another reaction altogether, may exist.", "zero_point_terms": "They are harmonic, from the vibrations of 11 atoms at and around the reacting bonds, with all the others held. Each is for r²SCAN+rVV10's own states, and needn't suit a method whose value is between others.", "warnings": "The optimiser's points go through the program's interface for dynamics, which can warn of a trajectory's energy whenever the search jumps to an unrelated structure. A real change of electronic state at a given structure shows against its single point, and is then listed as a doubt."}, "known_errors": ["This sort of step missed our check against measurements. Against 10 barriers from the gas to the dissociation of H₂, CH₄ and NH₃ on elemental metals, derived from experiments, r²SCAN+rVV10 was off by 0.34 eV on average (55% of their mean size), and too low in 9. Of 24 differences over 0.3 eV between those cases, r²SCAN+rVV10 had the right sign in 24, and was off by 0.26 eV (35%) on average. Most of the references are for a rigid face, where ours relaxes. That of H₂ on Ru is on the way in from the gas, where ours is a later saddle. No precursor was checked.", "In 97 random steps of this kind, searched with one potential, a second search with twice the tries found a path more than 0.1 eV lower, or one with no barrier, in 16, where barriers averaged 0.9 eV. Three slower ones hadn't ended, and neither search can find a mechanism that wasn't among its routes.", "On our structures, mostly of non-metals, VASP's single points repeated 133 of r²SCAN+rVV10's barriers to 0.008 eV on average (1% of their mean size), and 159 reaction energies to 0.012 eV (1%). A finer k-mesh moved such values by under 0.01 eV on average (under 1%), and by 0.17 eV at most.", "Energies are electronic ones, extrapolated to no smearing, with no zero-point, thermal or entropy terms and no spin–orbit coupling. They hold for this slab and coverage, and the slab's size wasn't varied for this case."], "doubts": ["Some of these results are doubtful; see the notes after them."], "reacting_bonds": {"where_the_product's_search_began": "over one Ru atom", "bonds_to_break": ["Al65–H66"], "pairs_that_the_search_drew_together": ["Al65–Ru55", "H66–Ru55"]}, "outcome": "No path for this step was found, so the barrier is unknown. One search ended thus: “It reacted in another way first.” The surface after the step is the product that the potential put first, relaxed by DFT. The lowest product found is another.", "values": [{"quantity": "barrier", "definition": "No path was found.", "eV": null}, {"quantity": "reaction energy, with further reactions", "definition": "The energy of the surface after the step less that of the reactants apart. It's negative where the step releases energy. It isn't that of the equation as written, since other bonds have changed too (in the surface after the step, Ru57–C67, Ru59–Al65, Ru60–Al65, Ru60–C67 and Ru61–C67 formed, and Al65–C67 parted).", "eV": {"r²SCAN+rVV10": -3.68, "rev-vdW-DF2": -3.26, "RPBE": -2.09}, "agreement": "The slab's 2 methods with dispersion agree on the sign, and span 0.42 eV, or 11% of r²SCAN+rVV10's value. RPBE, without dispersion, has the same sign as r²SCAN+rVV10.", "zero_point_term_to_add_eV": {"r²SCAN+rVV10": -0.02}}, {"quantity": "reaction energy to the lowest product found", "definition": "The same equation's energy, to the lowest product of a separate search over sites and conformers, which a learned potential proposed and DFT relaxed. No path to that product was calculated. This case's series take this value. Its route or site, before it relaxed: with the molecule's Al brought to a Ru atom bonded to nine Ru, and its H to a Ru atom bonded to nine Ru. In it Al65 is bonded to C71, C67, Ru50, Ru55 and Ru51; H66 is bonded to Ru51, Ru52 and Ru56.", "eV": {"r²SCAN+rVV10": -3.22, "rev-vdW-DF2": -2.84, "RPBE": -1.81}, "agreement": "The slab's 2 methods with dispersion agree on the sign, and span 0.38 eV, or 12% of r²SCAN+rVV10's value. RPBE, without dispersion, has the same sign as r²SCAN+rVV10."}], "states": {"about": "All of these are r²SCAN+rVV10's, unless a key names another method. An atom's number is its place in the cell, and a bonded neighbour is any atom within about 1.3 times the sum of the covalent radii, which at a saddle can be a mere contact. Energies count from the surface before the step, with any arriving gas far away. Where a molecule has no bound empty level, its LUMO is a state of its box. A d band's centre is taken from 10 eV below the Fermi level to 5 eV above. The dipole is the whole cell's, and is positive where its positive end is on top.", "in_order": [{"state": "the surface before the step", "is": "a minimum", "bonded_neighbours_Å": {"Ru55": "9 Ru at 2.57 to 2.70"}, "bader_charges_e": {"Ru55": -0.06}, "work_function_eV": 5.15, "d_band_centres_from_the_fermi_level_eV": {"Ru55": -1.65}, "dipole_e_Å": 0.02}, {"state": "the arriving gas", "is": "a molecule of AlC₂H₇", "lengths_Å": {"Al65–H66": 1.59}, "bonded_neighbours_Å": {"Al65": "H66 1.59, C67 1.95, C71 1.95", "H66": "Al65 1.59"}, "bader_charges_e": {"Al65": 2.32, "H66": -0.77}, "homo_lumo_gap_eV": {"r²SCAN+rVV10": 5.52}}, {"state": "the surface after the step", "is": "a minimum", "energy_eV": -3.68, "lengths_Å": {"Al65–H66": 3.13, "Al65–Ru55": 2.49, "H66–Ru55": 1.81}, "bonded_neighbours_Å": {"Ru55": "H66 1.81, Al65 2.49, 9 Ru at 2.60 to 2.80", "Al65": "C71 1.95, Ru59 2.47, Ru55 2.49, Ru60 2.64", "H66": "Ru55 1.81, Ru50 1.93, Ru51 1.95"}, "bader_charges_e": {"Ru55": -0.41, "Al65": 1.95, "H66": -0.28, "sum over the atoms from the gas": 0.59}, "work_function_eV": 4.55, "dipole_e_Å": 0.34, "other_bonds_since_the_reactants": "Ru50–H66, Ru51–H66, Ru57–C67, Ru57–H68, Ru59–Al65, Ru60–Al65, Ru60–C67, Ru61–C67 and 1 more formed, and Al65–C67 parted"}]}, "structures": {"about": "Positions in Å of the reacting groups and the atoms that hold them, with the vacuum along +z. The slab is periodic in its plane, so two bonded atoms may be printed a cell apart. The minima and saddles are r²SCAN+rVV10's.", "the surface before the step": "Ru50 0.00 3.12 12.30; Ru51 -1.35 5.45 12.30; Ru55 1.35 5.45 12.30; Ru57 1.35 10.12 12.30; Ru59 4.04 5.45 12.30; Ru60 2.69 7.79 12.30; Ru61 -1.35 0.78 12.30", "the surface after the step": "Ru50 0.00 3.11 12.32; Ru51 -1.37 5.46 12.32; Ru55 1.30 5.44 12.34; Ru57 1.34 10.12 12.32; Ru59 4.10 5.43 12.31; Ru60 2.69 7.87 12.39; Ru61 4.04 10.12 12.32; Al65 2.74 6.02 14.29; H66 0.04 4.70 13.42; C67 2.70 9.35 14.03; H68 1.80 10.02 14.26; H69 3.60 10.02 14.26; H70 2.70 8.67 14.88; C71 2.70 6.17 16.23; H72 2.92 5.20 16.68; H73 3.45 6.88 16.60; H74 1.72 6.49 16.58"}, "notes_on_the_results": {"doubts": ["By the surface after the step, Ru57–C67, Ru59–Al65, Ru60–Al65, Ru60–C67 and Ru61–C67 formed, and Al65–C67 parted too. The equation doesn't show that, and the energies include it.", "One of the potential's lowest adsorbed complexes reacted as DFT relaxed it, by this step or another, so there may be a way with no barrier, or a deeper well before the saddle."]}, "run_times": ["search for the step's paths with the learned potential PET-MAD and D3(BJ), 2 runs (74 atoms): 1,832 to 2,650 s each on 16 vCPUs (AMD EPYC).", "first guesses at the step's saddles with the learned potential PET-MAD and D3(BJ), 2 runs (74 atoms): 241 to 271 s each on 16 vCPUs (AMD EPYC).", "searches for saddles and their ends with a learned potential, and not DFT, 4 runs (74 atoms): 24 to 61 s each on one shared H100.", "relaxations with a learned potential, and not DFT, 3 runs (74 atoms): 39 to 46 s each on one shared H100.", "checks of the proposed structures with the learned potential PET-MAD and D3(BJ), 3 runs (74 atoms): 28 to 63 s each on 8 vCPUs (AMD EPYC).", "r²SCAN+rVV10 relaxation in our DFT code, with the learned potential PET-MAD choosing the steps, 12 runs (64 to 74 atoms): 105 to 3,001 s each on 16 vCPUs (AMD EPYC, Intel Xeon).", "r²SCAN+rVV10 single point in our DFT code, with a search for lower electronic states, 12 runs (64 to 74 atoms): 568 to 2,456 s each on 16 vCPUs (AMD EPYC, Intel Xeon).", "r²SCAN+rVV10 relaxation of a molecule in our DFT code, with the learned potential PET-MAD choosing the steps (10 atoms): 75 s on 8 vCPUs (Intel Xeon).", "r²SCAN+rVV10 single point of a molecule in our DFT code, with a search for lower electronic states (10 atoms): 65 s on 8 vCPUs (Intel Xeon).", "r²SCAN+rVV10 search for saddles and their ends in our DFT code, with the learned potential PET-MAD choosing the steps, 2 runs (74 atoms): 22,070 to 25,519 s each on 16 vCPUs (AMD EPYC, Intel Xeon).", "search for the lowest product with the learned potential PET-MAD and D3(BJ) (74 atoms): 245 s on 16 vCPUs (Intel Xeon).", "rev-vdW-DF2 single point in our DFT code, with a search for lower electronic states, 3 runs (64 to 74 atoms): 324 to 434 s each on 16 vCPUs (AMD EPYC, Intel Xeon).", "RPBE single point in our DFT code, with a search for lower electronic states, 3 runs (64 to 74 atoms): 264 to 1,941 s each on 16 vCPUs (AMD EPYC, Intel Xeon).", "rev-vdW-DF2 single point of a molecule in our DFT code, with a search for lower electronic states (10 atoms): 27 s on 8 vCPUs (Intel Xeon).", "RPBE single point of a molecule in our DFT code, with a search for lower electronic states (10 atoms): 13 s on 8 vCPUs (Intel Xeon).", "r²SCAN+rVV10 force constants by finite differences in our DFT code, 2 runs (64 to 74 atoms): 195 to 3,961 s each on 16 vCPUs (AMD EPYC, Intel Xeon).", "r²SCAN+rVV10 force constants by finite differences in our DFT code (10 atoms): 367 s on 8 vCPUs (Intel Xeon)."]}